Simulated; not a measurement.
{"conductor": "Cu (fcc)", "grain_boundary": "asymmetric 35.4° boundary (1 -4 1)/(-11 -4 5) (Σ27)", "guest": "C", "series": ["One C atom in each repeat of the asymmetric 35.4° boundary (1 -4 1)/(-11 -4 5) (Σ27) of Cu (fcc)"], "method_of_the_energies": "Plane-wave PAW DFT in our DFT code, at 0 K, without vibrations or spin–orbit coupling. The periodic cell has 230 atoms, and two boundaries about 16 Å apart, which an inversion makes alike. r²SCAN relaxed its atoms (to 0.015 eV/Å, on a coarser mesh, and without the program's test for saddles) and its third vector. The energies are single points on a mesh of 24 k-points in the whole zone, in a single layer along the normal, with a Gaussian smearing of 0.15 eV extrapolated to none, and with the search for lower electronic states on. Those in PBEsol and RPBE are on r²SCAN's structures, scaled evenly to each method's own bulk volume. The plane waves fade out smoothly around 540 eV in r²SCAN, 510 eV in PBEsol and 510 eV in RPBE. The segregation energy is the cost of moving the guest to the boundary from the perfect crystal, so a negative one favours the boundary. In the perfect crystal the guest has the lowest of 2 forms that r²SCAN relaxed, in holes that a learned potential proposed or in an atom's place. That cell is fixed, and has 144 sites and 78 k-points. Any of the host's atoms that are gained or lost count at the bulk's energy. The clean boundary has the same cutoffs and k-points.", "method_of_the_resistance": "Landauer transmission at zero bias between two semi-infinite perfect crystals, from plane-wave PAW DFT in our DFT code, in r²SCAN, PBEsol and LAK (the meta-GGA of Lebeda, Aschebrock and Kümmel), all on one structure. The junction's potential comes from a slab of 332 atoms, with about 15 Å or more of each crystal, k-points that span 38 Å or more, a Gaussian smearing of 0.1 eV and no search for lower electronic states. Each crystal's potential comes from a bulk run of its own. The plane waves fade out smoothly around 540 eV in r²SCAN, 510 eV in PBEsol and 570 eV in LAK. The conductance per area, G, is averaged over the electrons' energies at 300 K, with the atoms at rest, and is summed over 72 inequivalent k-points in r²SCAN, on a fixed mesh of 14×10. With G₁ and G₂ the perfect crystals' ballistic conductances, the specific resistance is 1/G − (1/G₁ + 1/G₂)/2, a formula that takes the arriving electrons' directions to be randomised. 1 fΩ m² is 10⁻¹⁵ Ω m². The junction is one boundary of the periodic cell, cut midway to the next on each side, and not relaxed again. The program's second, refined self-consistent run was left out.", "structure_found_by": "The clean boundary is the lowest that r²SCAN relaxed after a search on learned potentials. The learned potential PET-MAD relaxed one C atom in each of 158 of the boundary's holes, which gave 65 unlike sites that lie within 4 Å of its plane and beside a disturbed atom. This series takes that potential's three lowest, and others spread evenly over its ranks. This one was number 1 from the lowest, and r²SCAN relaxed it, with no annealing. The guests repeat with the cell.", "tests": "For three lone O and C atoms at such boundaries in Ru and Cu, finer meshes at the boundary changed the segregation energy by at most 0.025 eV (2.5%). A finer sum over k-points, with 15 Å of each crystal in place of 11, changed the added resistance by at most 3% of itself. Thicker grains weren't tested with a guest. Without one, grains about 1.7 times as thick changed the resistance by 7% in MoSi2, by 4% in Cu and by under 2% in seven other conductors. On 15 ordered grain boundaries in 11 conductors, 25 Å of each crystal in the slab changed the resistance by at most 0.5%. As a second code, SIESTA with TBtrans repeated 21 of our smaller general boundaries and faults in PBEsol, on the same structures and by the same formula. Of those, 9 had guests, and all were drawn at random. Our DFT code's whole resistance differed from SIESTA's by a median 0.9%, and by at most 19%.", "lab_check": "We found no usable measurement of what a known amount of an impurity adds to a boundary's resistance. On elemental metals' clean boundaries this method missed its lab check, as in earlier studies, since real polycrystals resisted up to several times as much. These energies haven't been compared with measurements.", "geometry": {"chosen": "At random, from the boundaries with unlike planes on the two sides that fit a small periodic cell, are turned by over 15° and lie over 10° from a symmetric one, leaving out those near Σ3 to Σ11. It stands for a general boundary, but isn't a draw from a real film's.", "lower grain": {"plane": "(1 -4 1)", "along_x": "[1 0 -1]"}, "upper grain": {"plane": "(-11 -4 5)", "along_x": "[1 -4 -1]"}, "disorientation_deg": 35.4, "that_smallest_equivalent_rotation's_axis_from_the_boundary's_normal_deg": 18, "sigma": 27, "largest_strain_of_either_grain_in_the_plane_percent": 0.0, "r²SCAN_lattice_constants_A": [3.576, 3.576, 3.576]}, "doubts": ["Some of these results are doubtful; see the notes after them."], "guests_per_nm2": 1.23, "segregation_energy_eV": {"r²SCAN": -0.91, "PBEsol": -0.96, "RPBE": -0.62}, "resistance": {"r²SCAN": {"specific_resistance_fOhm_m2": 0.281, "conductance_per_fOhm_m2": 0.8581, "perfect_crystal's_ballistic_conductance_per_fOhm_m2": 1.13, "percent_of_channels_reflected": 24.1, "percent_that_must_reflect_for_want_of_a_channel_at_the_same_wavevector_of_this_cell": 3.0, "change_in_the_resistance_on_every_other_k_point_percent": -0.3}, "PBEsol": {"specific_resistance_fOhm_m2": 0.278, "conductance_per_fOhm_m2": 0.8622, "perfect_crystal's_ballistic_conductance_per_fOhm_m2": 1.13, "percent_of_channels_reflected": 23.9, "percent_that_must_reflect_for_want_of_a_channel_at_the_same_wavevector_of_this_cell": 3.0, "change_in_the_resistance_on_every_other_k_point_percent": -0.5}, "LAK": {"specific_resistance_fOhm_m2": 0.289, "conductance_per_fOhm_m2": 0.8508, "perfect_crystal's_ballistic_conductance_per_fOhm_m2": 1.13, "percent_of_channels_reflected": 24.6, "percent_that_must_reflect_for_want_of_a_channel_at_the_same_wavevector_of_this_cell": 3.0, "change_in_the_resistance_on_every_other_k_point_percent": -0.2}}, "its_range_across_methods_as_percent_of_their_mean": 4.1, "resistivity_that_one_such_boundary_across_a_line_every_10_nm_would_add_uOhm_cm": {"r²SCAN": 2.81, "PBEsol": 2.78, "LAK": 2.89}, "the_clean_boundary": {"r²SCAN_energy_J_m2": 1.03, "specific_resistance_fOhm_m2": {"r²SCAN": 0.167, "PBEsol": 0.168, "LAK": 0.171}}, "added_resistance": {"fOhm_m2": {"r²SCAN": 0.114, "PBEsol": 0.11, "LAK": 0.118}, "as_percent_of_the_clean": {"r²SCAN": 68.2, "PBEsol": 65.6, "LAK": 69.0}, "agreement": "Every method has the resistance rise.", "fOhm_m2_on_every_other_k_point": {"r²SCAN": 0.114, "PBEsol": 0.11, "LAK": 0.118}}, "the_boundary": {"about": "In r²SCAN, against the perfect crystal with as many atoms. An atom is disturbed if its dozen or so nearest neighbours lie, as a root mean square, over 0.25 Å from their places on either side. Those counts, the distances and the holes are of the host's atoms alone. A guest's neighbours reach to 1.25 times its shortest bond to another element, allowing for the atoms' sizes.", "guests": [{"height_over_the_boundary's_plane_A": -0.4, "neighbours_A": [["Cu", 2.02], ["Cu", 2.02], ["Cu", 2.05], ["Cu", 2.07], ["Cu", 2.12], ["Cu", 2.13], ["Cu", 2.17], ["Cu", 2.18]], "Voronoi_volume_A3": 7.7, "Bader_charge_e": -1.04}], "the_guest_in_the_bulk": {"sort": "an added atom", "neighbours_A": [["Cu", 1.9], ["Cu", 1.91], ["Cu", 1.91], ["Cu", 1.91], ["Cu", 1.91], ["Cu", 1.91]], "Voronoi_volume_A3": 6.9, "Bader_charge_e": -1.01}, "farthest_that_a_host_atom_moved_A": 2.03, "with_the_guests": {"repeat's_area_A2": 81.4, "excess_volume_A3_per_A2": 0.32, "disturbed_atoms_per_nm2": 44.2, "thickness_of_their_layer_A": 6.1, "change_in_pairs_within_3.05_A_per_nm2": {"Cu–Cu": -18.4}, "shortest_distances_A": {"Cu–Cu": {"here": 2.32, "in_the_bulk": 2.53}}, "roomiest_hole's_distance_to_its_atoms_A": {"here": 2.04, "in_the_bulk": 1.79}}, "clean": {"repeat's_area_A2": 81.4, "excess_volume_A3_per_A2": 0.3, "disturbed_atoms_per_nm2": 46.7, "thickness_of_their_layer_A": 6.3, "change_in_pairs_within_3.05_A_per_nm2": {"Cu–Cu": -11.1}, "shortest_distances_A": {"Cu–Cu": {"here": 2.29, "in_the_bulk": 2.53}}, "roomiest_hole's_distance_to_its_atoms_A": {"here": 1.98, "in_the_bulk": 1.79}}}, "structure": {"repeat_in_the_plane_A": [[7.5851, 0.0, 0.0], [2.5284, 10.727, 0.0]], "lower_crystal": {"fills_the_heights_below_A": -0.211, "vectors_A": [[-2.5284, 0.0, 0.0], [0.0, -10.727, 0.0], [1.2642, -4.1716, 0.4214]], "atoms_A": [["Cu", 3.793, 10.727, 0.0]]}, "atoms_between_A": [["Cu", 1.263, -0.001, -0.003], ["Cu", 3.793, 0.0, 0.0], ["Cu", 6.322, 0.001, 0.003], ["Cu", 7.582, 6.559, 0.425], ["Cu", 2.525, 6.558, 0.426], ["Cu", 5.055, 6.561, 0.427], ["Cu", 1.27, 2.377, 0.834], ["Cu", 3.8, 2.376, 0.836], ["Cu", 6.33, 2.378, 0.837], ["Cu", 7.581, 8.946, 1.277], ["Cu", 2.527, 8.945, 1.28], ["Cu", 5.054, 8.944, 1.281], ["Cu", 6.323, 4.758, 1.671], ["Cu", 3.797, 4.76, 1.672], ["Cu", 1.265, 4.76, 1.672], ["Cu", 2.536, 0.594, 2.112], ["Cu", 5.063, 0.597, 2.114], ["Cu", 7.597, 0.597, 2.116], ["Cu", 8.846, 7.152, 2.523], ["Cu", 6.32, 7.149, 2.529], ["Cu", 3.79, 7.151, 2.53], ["Cu", 2.539, 2.971, 2.943], ["Cu", 5.068, 2.969, 2.948], ["Cu", 7.6, 2.972, 2.954], ["Cu", 8.852, 9.548, 3.389], ["Cu", 6.325, 9.544, 3.399], ["Cu", 3.797, 9.545, 3.402], ["Cu", 2.523, 5.351, 3.761], ["Cu", 5.056, 5.342, 3.769], ["Cu", 7.583, 5.345, 3.768], ["Cu", 6.341, 1.191, 4.224], ["Cu", 1.294, 1.195, 4.236], ["Cu", 3.805, 1.189, 4.236], ["Cu", 7.595, 7.753, 4.615], ["Cu", 5.055, 7.743, 4.621], ["Cu", 2.516, 7.752, 4.622], ["Cu", 3.792, 3.552, 5.053], ["Cu", 6.333, 3.552, 5.067], ["Cu", 1.296, 3.571, 5.073], ["Cu", 2.532, 10.149, 5.523], ["Cu", 7.611, 10.154, 5.524], ["Cu", 5.073, 10.153, 5.53], ["Cu", 3.758, 5.922, 5.836], ["Cu", 6.318, 5.943, 5.845], ["Cu", 8.831, 5.961, 5.852], ["Cu", 7.654, 1.778, 6.326], ["Cu", 5.075, 1.755, 6.347], ["Cu", 2.577, 1.788, 6.417], ["Cu", 6.368, 8.351, 6.673], ["Cu", 3.78, 8.327, 6.681], ["Cu", 8.848, 8.373, 6.759], ["Cu", 7.612, 4.23, 7.123], ["Cu", 5.001, 4.137, 7.141], ["Cu", 2.568, 4.142, 7.253], ["Cu", 1.274, 0.017, 7.65], ["Cu", 6.375, 10.698, 7.705], ["Cu", 6.364, 0.023, 7.769], ["Cu", 5.035, 6.52, 7.829], ["Cu", 2.439, 6.475, 7.905], ["Cu", 7.525, 6.606, 8.002], ["Cu", 6.396, 2.439, 8.27], ["Cu", 1.383, 2.432, 8.559], ["Cu", 3.873, 2.253, 8.6], ["Cu", 5.158, 8.804, 8.685], ["Cu", 2.635, 8.868, 8.801], ["Cu", 7.654, 8.934, 8.976], ["Cu", 6.103, 4.88, 9.192], ["Cu", 1.132, 4.823, 9.314], ["Cu", 3.775, 6.842, 9.79], ["C", 7.435, 3.338, 9.812], ["Cu", 2.36, 0.291, 9.818], ["Cu", 3.549, 4.366, 9.948], ["Cu", 8.883, 7.102, 10.07], ["Cu", 7.51, 1.238, 10.082], ["Cu", 5.11, 0.377, 10.098], ["Cu", 6.449, 7.138, 10.28], ["Cu", 5.543, 2.84, 10.424], ["Cu", 4.676, 8.742, 10.951], ["Cu", 2.475, 9.805, 10.959], ["Cu", 3.448, 2.021, 11.13], ["Cu", 1.35, 3.189, 11.158], ["Cu", 6.974, 4.716, 11.429], ["Cu", 7.959, 8.878, 11.625], ["Cu", 4.817, 6.008, 11.686], ["Cu", 2.72, 7.518, 11.89], ["Cu", 6.07, 10.385, 11.979], ["Cu", 1.37, 0.866, 12.108], ["Cu", 2.568, 5.082, 12.32], ["Cu", 6.894, 2.294, 12.359], ["Cu", 4.719, 3.745, 12.463], ["Cu", 8.091, 6.565, 12.558], ["Cu", 6.002, 7.905, 12.826], ["Cu", 9.31, 10.671, 13.081], ["Cu", 3.889, 9.332, 13.11], ["Cu", 4.755, 1.38, 13.2], ["Cu", 2.594, 2.741, 13.345], ["Cu", 8.148, 4.131, 13.518], ["Cu", 6.077, 5.504, 13.703], ["Cu", 3.932, 6.884, 13.862], ["Cu", 9.322, 8.328, 13.94], ["Cu", 7.248, 9.692, 14.049], ["Cu", 2.659, 0.376, 14.243], ["Cu", 0.543, 1.723, 14.393], ["Cu", 6.019, 3.143, 14.532], ["Cu", 3.868, 4.541, 14.617], ["Cu", 1.776, 5.932, 14.7], ["Cu", 7.268, 7.309, 14.93], ["Cu", 5.18, 8.695, 15.117], ["Cu", 3.046, 10.103, 15.242], ["Cu", 5.985, 0.758, 15.323], ["Cu", 3.884, 2.168, 15.457], ["Cu", 1.785, 3.543, 15.639], ["Cu", 7.302, 4.92, 15.81], ["Cu", 5.177, 6.307, 15.933], ["Cu", 3.038, 7.72, 16.036], ["Cu", 8.506, 9.108, 16.177], ["Cu", 6.422, 10.495, 16.333]], "upper_crystal": {"fills_the_heights_above_A": 16.403, "vectors_A": [[7.5851, 0.0, 0.0], [2.5284, 10.727, 0.0], [-2.107, 1.3905, 0.1405]], "atoms_A": [["Cu", 3.894, -0.232, 16.333]]}}, "notes_on_the_results": {"doubts": ["The host has changed its form, which the added resistance includes. With the guests taken out again, r²SCAN relaxes it to 0.07 eV a repeat below the clean form, where it has 0.168 fΩ m² against the clean form's 0.167. "]}, "run_times": ["relaxations of the guest in the boundary's holes, on the learned potential PET-MAD (230 atoms): 795 s on 32 vCPUs (Intel Xeon).", "r²SCAN relaxation of the boundary with its guest, in our DFT code (230 atoms): 16 s on one H200.", "r²SCAN single points of the grains' perfect crystals, in our DFT code, 2 runs (1 atoms): 10 to 14 s each on one H200.", "r²SCAN relaxation of the clean boundary, in our DFT code (228 atoms): 11 s on one H200.", "relaxations of the guest in the perfect crystal's holes, on the learned potential PET-MAD (145 atoms): 98 s on 32 vCPUs (AMD EPYC).", "r²SCAN relaxation of the guest in the perfect crystal, in our DFT code, 2 runs (144 to 145 atoms): 13 to 19 s each on one H200.", "r²SCAN single point of the perfect supercell, in our DFT code (144 atoms): 45 s on 16 vCPUs (AMD EPYC).", "r²SCAN single point of the guest in the perfect crystal, in our DFT code (145 atoms): 86 s on one H200.", "r²SCAN single point of the perfect supercell, in our DFT code (144 atoms): 127 s on one H200.", "PBEsol relaxation of the bulk, in our DFT code (1 atoms): 6 s on 16 vCPUs (AMD EPYC).", "PBEsol single point of the guest in the perfect crystal, in our DFT code (145 atoms): 51 s on one H200.", "PBEsol single point of the perfect supercell, in our DFT code (144 atoms): 35 s on one H200.", "RPBE relaxation of the bulk, in our DFT code (1 atoms): 6 s on 16 vCPUs (AMD EPYC).", "RPBE single point of the guest in the perfect crystal, in our DFT code (145 atoms): 93 s on one H200.", "RPBE single point of the perfect supercell, in our DFT code (144 atoms): 41 s on one H200.", "r²SCAN single point of the bicrystal with its guests, in our DFT code (230 atoms): 87 s on one H200.", "PBEsol single point of the bicrystal with its guests, in our DFT code (230 atoms): 42 s on one H200.", "PBEsol single points of the grains' perfect crystals, in our DFT code (1 atoms): 10 s on one H200.", "RPBE single point of the bicrystal with its guests, in our DFT code (230 atoms): 43 s on one H200.", "RPBE single points of the grains' perfect crystals, in our DFT code (1 atoms): 10 s on one H200.", "r²SCAN single point of the bicrystal, in our DFT code (228 atoms): 74 s on one H200.", "PBEsol single point of the bicrystal, in our DFT code (228 atoms): 44 s on one H200.", "RPBE single point of the bicrystal, in our DFT code (228 atoms): 41 s on one H200.", "r²SCAN transmission in our DFT code, 3 runs (331 to 332 atoms): 204 to 233 s each on one H200.", "PBEsol transmission in our DFT code, 2 runs (331 to 332 atoms): 165 to 172 s each on one H200.", "LAK transmission in our DFT code, 2 runs (331 to 332 atoms): 230 to 264 s each on one H200.", "r²SCAN relaxation of the boundary with its guests taken out again, in our DFT code (228 atoms): 19 s on one H200."]}